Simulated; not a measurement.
{"formula": "C4H12CuN10O8", "space_group": "P2_1/c", "property": "relaxed structure and formation energy", "method": {"name": "r²SCAN+rVV10", "program": "dft", "known_error": "On molecular and organic crystals with hydrogen in our tests, none with a Hubbard U, it put 14 formation energies 0.1 eV per atom below their measured enthalpies, and made volumes 5% too small, on average. Its competing phases and elements may have used any of our builds. Put on one zero, their energies agreed within 0.13 meV per atom in nine of ten, but about one magnetic run in fifty ended in another state."}, "notes": ["The hull is built from a list of measured and predicted phases of these elements, in the same method. Most of those were relaxed by a learned potential and then loosely by DFT, which in a few left the potential's cell as it was.", "In our tests the cohesive energies of 22 transition metals missed by 0.4 eV per atom on average, and a compound carries its elements' errors in proportion.", "The formation energy leaves out zero-point energy, which matters with so much hydrogen, and in our tests those of compounds rich in N–H bonds lay 0.06 to 0.19 eV per atom below their measured enthalpies.", "The cohesive energy is relative to free atoms, and not to free molecules.", "An organic compound can lie far above the hull and still keep, since its bonds change only over high barriers.", "The groups are judged by their atoms' distances, and leave out bonds to metals.", "A label such as C1 counts that element's sites, in the structure's order.", "The formation energy is relative to fcc Cu, graphite, O₂ molecules, N₂ molecules and H₂ molecules.", "Our list of phases has no other structure of this formula, so none was compared.", "Without a U, the gap in r²SCAN+rVV10 of a compound with moments on an open d shell can be several times too narrow.", "r²SCAN+rVV10 can choose the wrong magnetic order, or give one to a crystal that really has none."], "caution": "Some of these results are doubtful; see the notes after them.", "values": {"formation_energy_eV_per_atom": -0.258, "energy_above_hull_meV_per_atom": 464, "cohesive_energy_eV_per_atom": 4.08, "band_gap_eV": 1.42, "gap_is_direct": false, "least_direct_gap_eV": 1.47, "density_g_per_cm3": 2.09, "volume_Å3_per_atom": 8.88, "magnetic_order": "ferromagnetic", "kind_of_order_is_decided_in_this_method": false, "net_moment_μB_per_formula_unit": 1.0, "covalent_groups_of_non_metals_per_formula_unit": {"C2H3N4O4": 2, "NH3": 2}, "dimensions_of_bonding": 0, "is_polar": false, "nearest_neighbours_Å": {"N–H": 1.01, "O–N": 1.24, "C–N": 1.3, "Cu–N": 1.99}, "neighbours": {"Cu": "4 N (2 at 1.99 and 2 at 2.01 Å) and 2 O at 2.55 Å", "C1 and C2": "2 N at 1.30 to 1.39 Å and 1 C at 1.49 Å", "O1": "1 N at 1.25 Å and 1 Cu at 2.55 Å (N–O–Cu 121°)", "O2, O3 and O4": "1 N at 1.24 to 1.26 Å", "N1": "3 H at 1.02 Å and 1 Cu at 2.01 Å", "N2": "2 H at 1.01 Å (121° apart) and 1 C at 1.33 Å", "N3": "1 H at 1.02 Å, 1 C at 1.30 Å and 1 Cu at 1.99 Å (C–N–Cu 130°)", "N4 and N5": "2 O at 1.24 to 1.26 Å and 1 C at 1.37 to 1.39 Å", "H1": "1 N at 1.02 Å, facing 1 O at 2.41 Å (N–H···O 176°)", "H2 and H5": "1 N at 1.01 Å, facing 1 O at 1.93 to 1.94 Å (N–H···O 145 to 159°)", "H3, H4 and H6": "1 N at 1.02 Å, facing 1 O at 2.05 to 2.18 Å (N–H···O 154 to 166°)"}, "lowest_mixture_of_other_formulas": [{"formula": "NH4HCO3", "space_group": "Pccn", "share_of_atoms": 0.571, "formation_energy_eV_per_atom": -0.965, "structure_is_from": "the Materials Project"}, {"formula": "C3H3O3N3", "space_group": "C2/c", "share_of_atoms": 0.229, "formation_energy_eV_per_atom": -0.711, "structure_is_from": "the Materials Project"}, {"formula": "N2", "space_group": "P4_2/mnm", "share_of_atoms": 0.171, "formation_energy_eV_per_atom": -0.047, "structure_is_from": "the Materials Project"}, {"formula": "Cu", "share_of_atoms": 0.029}], "energy_above_that_mixture_meV_per_atom": 464}, "measured": ["Measured at an unlisted temperature: a = 6.880 Å, b = 7.304 Å, c = 13.198 Å and β = 95.99° (Inorganic Chemistry, 2011; COD 4324179). The relaxed volume is 5.7% smaller. In the measured cell, the relaxed fractional coordinates put every atom but H within 0.17 Å of its measured place, and every H within 0.43 Å. A measured place of H is often rough, above all where it was found with X-rays, which hardly see H and put it too near the atom that it is bonded to.", "Measured: volume 9.42 Å³/atom (296 K, diffraction)."], "structure": {"cell": {"a": 6.792, "b": 7.241, "c": 12.696, "beta": 95.16}, "sites": [["Cu", "2a", 0, 0, 0], ["C", "4e", 0.3011, 0.258, 0.1065], ["C", "4e", 0.4822, 0.7108, 0.874], ["O", "4e", 0.1815, 0.6381, 0.3514], ["O", "4e", 0.2252, 0.5031, 0.8489], ["O", "4e", 0.4552, 0.0154, 0.8453], ["O", "4e", 0.4769, 0.5928, 0.1024], ["N", "4e", 0.116, 0.6636, 0.6177], ["N", "4e", 0.1906, 0.1845, 0.6812], ["N", "4e", 0.2287, 0.1718, 0.0219], ["N", "4e", 0.3666, 0.636, 0.356], ["N", "4e", 0.4034, 0.534, 0.8734], ["H", "4e", 0.017, 0.7355, 0.1312], ["H", "4e", 0.0412, 0.1937, 0.6693], ["H", "4e", 0.147, 0.5909, 0.6859], ["H", "4e", 0.244, 0.727, 0.6023], ["H", "4e", 0.2571, 0.1327, 0.7496], ["H", "4e", 0.3302, 0.155, 0.9684]], "relaxed_in": "r²SCAN+rVV10", "before_relaxation": {"source": "a measured one from the Crystallography Open Database", "space_group": "P2_1/c", "cell": {"a": 6.88, "b": 7.304, "c": 13.198, "beta": 95.99}, "sites": [["Cu", "2a", 0, 0, 0], ["C", "4e", 0.3065, 0.2463, 0.1074], ["C", "4e", 0.4788, 0.722, 0.8743], ["O", "4e", 0.1792, 0.6335, 0.3484], ["O", "4e", 0.2249, 0.5139, 0.8569], ["O", "4e", 0.4479, 0.0234, 0.848], ["O", "4e", 0.4781, 0.5795, 0.1044], ["N", "4e", 0.1192, 0.6734, 0.6076], ["N", "4e", 0.2026, 0.2049, 0.6817], ["N", "4e", 0.2311, 0.1665, 0.0257], ["N", "4e", 0.3632, 0.6288, 0.3564], ["N", "4e", 0.4017, 0.5441, 0.8761], ["H", "4e", 0.0491, 0.724, 0.106], ["H", "4e", 0.079, 0.2263, 0.6766], ["H", "4e", 0.1201, 0.6214, 0.6686], ["H", "4e", 0.2412, 0.6996, 0.5958], ["H", "4e", 0.2585, 0.1517, 0.7351], ["H", "4e", 0.2904, 0.1885, 0.9728]]}}, "notes_on_the_results": {"notes": ["DFT reaches this structure both by itself and after a learned potential has taken the relaxation's first steps. No distortion of lower symmetry was looked for, except any that an order of spins or orbitals brings, so the crystal may be unstable against one.", "The lowest orders that were compared lie within 1 meV per magnetic atom of each other, so in this method the crystal would order only below about 10 K, if at all, unless other pairs of spins couple more strongly.", "Its volume ends 6% smaller than in the measured structure from which it began. The calculation leaves out thermal and zero-point expansion.", "The strongest bonds, judged by their lengths, form separate CuC₄O₈N₁₀H₁₂ groups, and the shortest contact between those is O–H at 1.93 Å. Between atoms other than H it is Cu–O at 2.55 Å.", "The magnetic order is undecided, since the lowest states are too close to rank with confidence.", "The band gap is indirect, from a point near k = (0.5, 0.43, 0) to Γ. Both edges of the gap belong to the majority spin. The least direct gap within one spin lies at a point near k = (0.5, 0.34, 0). Here k is in the reciprocal axes of the conventional cell."]}, "run_times": {"relaxation_and_ground_state": ["The learned potential PET-MAD, first guess at the structure, which DFT may not use (70 atoms): 52 s on 4 vCPUs (AMD EPYC).", "r²SCAN+rVV10 single point, 15 runs: from 12 s (70 atoms, 12 k-points, light settings) to 59 s (140 atoms, 9 k-points, spin-polarised, light settings) on 16 vCPUs (Intel Xeon), summing to 6.9 min.", "r²SCAN+rVV10 relaxation, 4 runs (70 atoms, spin-polarised): from 52 s (12 k-points, 9 steps) to 2.0 min (18 k-points, 14 steps) on 16 vCPUs (Intel Xeon), summing to 5.0 min.", "r²SCAN+rVV10 single point with band energies, 3 runs (70 atoms, 75 k-points, spin-polarised): from 1.7 min (bands at 53 k-points) to 1.9 min (bands at 67 k-points) on 16 vCPUs (Intel Xeon), summing to 5.4 min.", "Together these used 4.7 vCPU-hours."]}}